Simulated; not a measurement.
{"formula": "NiCr3S6", "space_group": "R-3", "property": "plasma frequency and Fermi velocity", "method": {"name": "r²SCAN", "program": "The DFT code and BoltzTraP2 26.3.1", "known_error": "In our tests on 28 metals, its plasma frequencies missed the measured ones by 13% in the median and were mostly too high, most of all in the magnets Fe and FeSn, at 1.7 and 2.6 times the measured."}, "notes": ["BoltzTraP2 interpolated the bands from 226 irreducible k-points. The sums over the Fermi surface are at 300 K, without spin–orbit coupling. The plasma frequency is Drude's, unscreened. All electrons are taken to have one mean free path λ, which isn't calculated. Correlations that make electrons heavier are left out.", "These are the figures of the magnetic order that is given, and can change much with that order.", "The remaining notes are on the crystal's structure and ground state.", "Without a U, r²SCAN can turn an insulating sulfide or selenide with moments into a metal, as r²SCAN did GaV₄S₈ in our tests, though most such metals had no gap in HSE06 either.", "r²SCAN can give a metal moments that are too large, or that the real one lacks, and can choose the wrong order."], "caution": "The crystal's structure or ground state is in some doubt; see the notes after the results.", "structure": {"cell": {"a": 5.954, "c": 16.455}, "sites": [["Ni", "3a", 0, 0, 0], ["Cr", "3b", 0, 0, 0.5], ["Cr", "6c", 0, 0, 0.1757], ["S", "18f", 0.006, 0.3461, 0.7534]], "relaxed_in": "r²SCAN", "starting_structure": "a calculated one from the Alexandria database"}, "values": {"plasma_frequency_eV": 1.99, "rms_fermi_velocity_1e5_m_per_s": 2.47, "resistivity_times_mean_free_path_1e-16_ohm_m2": 33.0, "lowest_plasma_frequency_eV": 1.99, "highest_plasma_frequency_eV": 2.0, "resistivity_times_mean_free_path_along_best_axis_1e-16_ohm_m2": 31.7, "resistivity_times_mean_free_path_along_worst_axis_1e-16_ohm_m2": 35.8, "spin_polarisation_of_current_percent": 7}, "ground_state": {"method": "r²SCAN", "program": "dft", "energy_above_hull_meV_per_atom": 50, "magnetic_order": "ferrimagnetic"}, "notes_on_the_results": {"notes": ["The plasma frequency is 1.99 eV in the ab plane and 2.00 along c, with a root mean square of 1.99.", "The resistivity times λ is 31.7 × 10⁻¹⁶ Ω m² in the ab plane and 35.8 along c, with a harmonic mean of 33.0.", "The mean plasma frequency is 1.45 eV for the majority spin and 1.36 eV for the minority spin, which add in squares. In these sums the two spins have 0.28 and 0.14 states per eV and atom, with root-mean-square velocities of 2.20 and 2.93 × 10⁵ m/s. With one relaxation time, the current's spin polarisation is 7%, in favour of the majority spin.", "The remaining notes are on the crystal's structure and ground state.", "The Ni ions lie on a symmetry axis and, by a rough count from the net moment, may have their d level partly filled, and no run started from a Jahn–Teller distortion that alternates from ion to ion. So r²SCAN could have missed a gap that needs such a distortion, or an order of the orbitals or charges."]}, "run_times": {"this_property": ["r²SCAN single point with band energies, 3 runs (10 atoms, 648 k-points, spin-polarised): from 18 s (bands at 78 k-points) to 34 s (bands at 320 k-points) on 16 vCPUs (AMD EPYC), summing to 84 s.", "BoltzTraP2, band interpolation and Boltzmann transport, 2 runs (10 atoms, 8 bands): 4 s (78 irreducible k-points) and 4 s (226 irreducible k-points) on 4 vCPUs (Intel Xeon).", "Together these used 23 vCPU-minutes."]}}